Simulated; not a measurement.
{"formula": "SiO2", "space_group": "Pmma", "property": "refractive index and optical absorption", "method": {"name": "r²SCAN by independent particles, moved to HSE06's gap, without excitons, local fields, phonons or spin–orbit coupling", "program": "dft", "known_error": "In our tests on 54 crystals with direct gaps over 1.2 eV, it missed the refractive index measured below the gap by 3% on average, while Abbe numbers were about a quarter too high, and absorption near the edge was often only half the measured."}, "notes": ["The onsets share the error of HSE06's gap. In our tests on 19 crystals other than halides to which it gave over 6 eV, HSE06 missed the measured gap, mostly an edge of absorption, by 0.65 eV on average, and was usually too narrow.", "The remaining notes are on the crystal's structure and ground state.", "The gap in r²SCAN is typically 20 to 30% too narrow, by our tests."], "caution": "The crystal's structure or ground state is in some doubt; see the notes after the results.", "structure": {"cell": {"a": 5.239, "b": 7.427, "c": 8.13}, "sites": [["Si", "2e", 0.25, 0, 0.1132], ["Si", "4k", 0.25, 0.288, 0.3953], ["O", "2a", 0, 0, 0], ["O", "2f", 0.25, 0.5, 0.3536], ["O", "4h", 0, 0.2355, 0.5], ["O", "4k", 0.25, 0.1788, 0.2253]], "relaxed_in": "r²SCAN", "starting_structure": "a calculated one from the Alexandria database"}, "values": {"refractive_index_at_long_wavelengths": 1.39, "electronic_permittivity": 1.94, "refractive_index_at_589_nm": 1.4, "birefringence_at_long_wavelengths": 0.002, "birefringence_at_589_nm": 0.002, "abbe_number": 87, "onset_of_direct_absorption_at_1_per_μm_eV": 9.12, "onset_above_band_gap_eV": 1.92, "onset_of_direct_absorption_at_10_per_μm_eV": 9.51, "direct_absorption_at_589_nm_per_μm": 0, "efficiency_of_an_ideal_solar_cell_0.5_μm_thick_by_direct_absorption_percent": 0.0}, "measured": ["Measured on SiO2 (α-quartz, P3121): electronic permittivity 2.4.", "Measured on SiO2 (amorphous): electronic permittivity 2.098 (extrapolated from visible refractive index, refractive index dispersion).", "Measured on SiO2 (amorphous): electronic permittivity 2.25.", "Measured on SiO2 (amorphous, fused quartz): refractive index 1.46 (visible).", "Measured on SiO2 (amorphous): refractive index 1.46 (infrared).", "Measured on SiO2 (quartz, P3121): size of the birefringence 0.0087 (single crystal, at 1053 nm).", "Measured on SiO2 (quartz (amethyst), P3121): size of the birefringence 0.009 (single crystal).", "Measured on SiO2 (phase not stated): size of the birefringence 0.009."], "ground_state": {"method": "r²SCAN", "program": "dft", "energy_above_hull_meV_per_atom": 20, "magnetic_order": "none"}, "notes_on_the_results": {"notes": ["Every transition is moved up by 1.03 eV, which makes the least direct gap 7.20 eV, as in HSE06. That is also its band gap.", "The transition across r²SCAN's least direct gap, at Γ, is forbidden or nearly so: its Kane energy 2|p|²/m is under 0.01 eV. The first transition at that point whose mean Kane energy is 1 eV or more lies 1.92 eV higher.", "Direct absorption that is under 1 per μm, but can still matter in a thick piece, begins at the least direct gap of 7.20 eV.", "Some polarisation reaches 1 per μm at 9.11 eV, and at 9.27 eV all of them do, a spread of 0.16 eV. By axis, it is first reached at 9.11 eV along a, 9.11 eV along b and 9.27 eV along c.", "Up to 14 eV, the mean ε₂, smoothed by 0.1 eV, has peaks of 2.2 at 11.6 eV and 2.1 at 12.4 eV.", "The remaining notes are on the crystal's structure and ground state.", "The crystal lies 20 meV per atom above another structure of this formula, a measured one (COD 9005017) in space group P3_221."]}, "run_times": {"this_property": ["HSE06 single point with band energies (18 atoms, 16 k-points, bands at 2 k-points): 18 s on 16 vCPUs (Intel Xeon).", "r²SCAN single point with independent-particle optics (18 atoms, 54 k-points, 116 bands, k·p interpolation between the k-points): 76 s on 4 vCPUs (Intel Xeon).", "r²SCAN single point with independent-particle optics (18 atoms, 54 k-points, 1 k-point for the optics, 42 empty bands): 27 s on 4 vCPUs (Intel Xeon).", "Together these used 12 vCPU-minutes."]}}